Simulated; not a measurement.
{"formula": "BiHfSbO6", "space_group": "P-31c", "property": "refractive index and optical absorption", "method": {"name": "r²SCAN with spin–orbit coupling, by independent particles, with the shift that would give HSE06's gap without the coupling, and without excitons, local fields or phonons", "program": "dft", "known_error": "In our tests it missed 15 measured gaps of compounds of Tl, Pb or Bi by 0.4 eV on average, mostly too low, and eight refractive indices were 4% too high."}, "notes": ["Each transition is smeared by 0.1 eV, which limits how well an onset is placed.", "The remaining notes are on the crystal's structure and ground state.", "With spin–orbit coupling a gap in r²SCAN is usually too narrow, so it needn't be nearer the real one than the gap without."], "structure": {"cell": {"a": 5.406, "c": 9.839}, "sites": [["Bi", "2b", 0, 0, 0], ["Hf", "2c", "1/3", "2/3", 0.25], ["Sb", "2d", "2/3", "1/3", 0.25], ["O", "12i", 0.0133, 0.3714, 0.6392]], "relaxed_in": "r²SCAN", "starting_structure": "a calculated one from the Alexandria database"}, "values": {"refractive_index_at_long_wavelengths": 2.16, "electronic_permittivity": 4.65, "refractive_index_at_589_nm": 2.23, "refractive_index_at_589_nm_by_polarisation": {"across c": 2.25, "along c": 2.21}, "birefringence_at_long_wavelengths": 0.044, "birefringence_at_589_nm": 0.037, "abbe_number": 19, "onset_of_direct_absorption_at_1_per_μm_eV": 3.34, "onset_above_band_gap_eV": 0.15, "onset_of_direct_absorption_at_10_per_μm_eV": 4.05, "direct_absorption_at_589_nm_per_μm": 0, "efficiency_of_an_ideal_solar_cell_0.5_μm_thick_by_direct_absorption_percent": 2.0}, "ground_state": {"method": "r²SCAN", "program": "dft", "energy_above_hull_meV_per_atom": 78, "magnetic_order": "none"}, "notes_on_the_results": {"notes": ["Every transition is moved up by 0.77 eV, which without the coupling would make the least direct gap 3.49 eV, as in HSE06. The coupling narrows r²SCAN's least direct gap by 0.31 eV, to 2.41 eV, which the shift makes 3.18 eV. It narrows r²SCAN's band gap by 0.31 eV, and the same change turns the 3.49 eV in HSE06 into 3.18 eV.", "Some polarisation reaches 1 per μm at 3.21 eV, and at 3.66 eV all of them do, a spread of 0.45 eV. By axis, it is first reached at 3.66 eV across c and 3.21 eV along c.", "Up to 10 eV, the mean ε₂, smoothed, has peaks of 2.9 at 4.9 eV, 6.1 at 6.5 eV and 4.7 at 8.0 eV.", "Sunlight (AM1.5G) offers 1.1 mA/cm² above the band gap of 3.18 eV, of which a film 500 nm thick on a mirror, with no reflection at its front, absorbs 0.8. With only the radiative loss of a perfect absorber with that gap, a film's efficiency would be 2.0%.", "Without the coupling, by the same functional and shift, absorption would reach 1 per μm at 3.82 eV, which is 0.33 eV above its band gap of 3.49 eV; the spread between polarisations would be 0.91 eV; the index at 589 nm would be 2.17; the Abbe number would be 25.7; a film's efficiency would be 0.6%.", "The remaining notes are on the crystal's structure and ground state.", "Without spin–orbit coupling, a wide gap in r²SCAN of an oxide of Bi is typically within about 10% of the measured edge of absorption."]}, "run_times": {"this_property": ["r²SCAN single point (18 atoms, 48 k-points): 8 s on 4 vCPUs (AMD EPYC).", "HSE06 single point with band energies (18 atoms, 48 k-points, bands at 2 k-points): 31 s on 16 vCPUs (AMD EPYC).", "r²SCAN+SOC single point with band energies (18 atoms, 48 k-points, with a search for the band edges over many further k-points): 17 s on 16 vCPUs (AMD EPYC).", "r²SCAN+SOC single point with independent-particle optics (18 atoms, 75 k-points, 4,800-point k-mesh for the optics, 128 empty bands): 52 min on 32 vCPUs (AMD EPYC).", "r²SCAN single point with independent-particle optics (18 atoms, 75 k-points, 4,800-point k-mesh for the optics, 64 empty bands): 3.6 min on 16 vCPUs (AMD EPYC).", "r²SCAN single point with independent-particle optics (18 atoms, 75 k-points, 64 empty bands): 10 min on 4 vCPUs (AMD EPYC).", "Together these used 29 vCPU-hours."]}}